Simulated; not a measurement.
{"formula": "K2Hg2NiBr8", "space_group": "C2/m", "property": "Bader charges", "method": {"name": "r²SCAN+U+rVV10 (U = 2.4 eV on Ni), with Bader's analysis of the density", "program": "our DFT code", "known_error": "In our tests on over 100 crystals, our DFT code's and VASP's mean charges of an element differed by 0.01 e in the median, and by about 0.3 e at most, in perchlorates, where our DFT code's match a calculation with all the electrons."}, "notes": ["Sites are numbered by element in the order of the structure's list, and are given only where an element's atoms differ by 0.05 e or more.", "A Bader charge is not an oxidation state: in a salt it's usually smaller, and in an alloy it also counts how the atoms share the space.", "Our own script averages the atoms' charges, and gives any maximum of the density on a bond between two like atoms of a non-metal or metalloid to those atoms.", "The values leave out spin–orbit coupling.", "The remaining notes are on the crystal's structure and ground state.", "In our tests on five chlorides and bromides, the gap in r²SCAN with a U was up to 1.5 eV too narrow.", "r²SCAN+U+rVV10 can choose the wrong magnetic order, or give one to a crystal that really has none."], "values": {"mean_charges_e": {"K": 0.86, "Hg": 0.72, "Ni": 1.01, "Br": -0.52}, "charges_of_unlike_sites_e": {"Br1": -0.41, "Br2": -0.43, "Br3": -0.62}, "mean_basin_volumes_Å3": {"K": 21.3, "Hg": 24.1, "Ni": 12.3, "Br": 35.2}}, "structure": {"cell": {"a": 11.777, "b": 7.189, "c": 9.438, "beta": 105.88}, "sites": [["K", "4i", 0.4051, 0, 0.1721], ["Hg", "4i", 0.1395, 0, 0.3871], ["Ni", "2a", 0, 0, 0], ["Br", "4i", 0.0792, 0, 0.7199], ["Br", "4i", 0.3543, 0, 0.5067], ["Br", "8j", 0.1429, 0.2424, 0.1253]], "relaxed_in": "r²SCAN+U+rVV10 (U = 2.4 eV on Ni)", "starting_structure": "a calculated one, made by putting other elements into a structure from the Materials Project or the Crystallography Open Database and relaxing it with the learned potential PET-OMat"}, "ground_state": {"method": "r²SCAN+U+rVV10", "program": "our DFT code", "energy_above_hull_meV_per_atom": 41, "magnetic_order": "antiferromagnetic"}, "run_times": {"this_property": ["Our DFT code, r²SCAN+U+rVV10 single point with Bader charges (26 atoms, 64 k-points, spin-polarised): 4.2 min on 16 vCPUs (Intel Xeon)."]}}